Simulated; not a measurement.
{"formula": "CaLaY2Ru", "space_group": "P4/mmm", "property": "orbital make-up of the electronic states", "method": {"name": "r²SCAN, with Löwdin's projections of the states", "program": "our DFT code", "known_error": "In our tests on 61 crystals, our DFT code and VASP agreed within 0.05 eV on a centre and 1 point on a share nine times in ten, but another choice of orbitals often changes a share by 10 to 60% of itself, and typically moves a centre by 0.1 eV, or by 0.3 for an early metal's d and 0.7 for a metal's p."}, "notes": ["Our DFT code projects the states on free atoms' orbitals, made orthogonal by Löwdin's method, and our own script averages over energy, so counts and shares are approximate.", "A shell's centre is the mean energy of the middle 80% of its filled states, over all its element's atoms, and its marks are the means around their 10% and 90% points. Its count includes its share of the bonds, so a formally empty shell has one too.", "Energies are from the Fermi level, and states are counted down to −12 eV, or −17 for La 5d and Y 4d. A shell may have gaps between its marks, so its centre is a mean and needn't be a level. Weight in a distant band can pull a mark far out, and the centre too.", "Densities of states are of both spins, and are converged to about 5%, except beside narrow peaks and in dips. Those at the Fermi level are averaged over about 0.1 eV, so beside a steep edge they take in its tail.", "The rest of the states lies in shells that aren't named, such as most elements' outer s, or in no orbital, as between the atoms. Most metals' empty p shells aren't projected on, so their neighbours' counts and shares take in part of that weight.", "The empty d shell of Ca is projected on for the shares, and not for the counts.", "The d shells of Ca, La and Y are wide enough to take in part of the neighbours' states, so their weight in the filled states and at the Fermi level can be too high.", "The f shell of La is empty in the free atom, so its count is mixed in from other states, and its weight in the filled states and at the Fermi level depends much on the projection."], "structure": {"cell": {"a": 5.517, "c": 5.525}, "sites": [["Ca", "1a", 0, 0, 0], ["La", "1c", 0.5, 0.5, 0], ["Y", "2e", 0, 0.5, 0.5], ["Ru", "1d", 0.5, 0.5, 0.5]], "relaxed_in": "r²SCAN", "starting_structure": "a calculated one from the Alexandria database"}, "values": {"filled_shells": {"La 5d": {"electrons_per_atom": 2.4, "centre_eV": -1.63, "lower_mark_eV": -2.8, "upper_mark_eV": -0.3}, "La 4f": {"electrons_per_atom": 0.2, "centre_eV": -1.47, "lower_mark_eV": -2.6, "upper_mark_eV": -0.2}, "Y 4d": {"electrons_per_atom": 1.9, "centre_eV": -1.58, "lower_mark_eV": -2.8, "upper_mark_eV": -0.3}, "Ru 4d": {"electrons_per_atom": 7.5, "centre_eV": -2.33, "lower_mark_eV": -2.8, "upper_mark_eV": -1.3}}, "states_at_the_fermi_level_per_eV_per_atom": 0.75, "mean_states_per_eV_per_atom_in_ranges_from_the_fermi_level": {"−1.5 to 0 eV": 0.83, "−0.3 to 0 eV": 0.74, "0 to 0.3 eV": 1.15, "0 to 1.5 eV": 1.36}, "shares_at_the_fermi_level_percent": {"Y 4d": 33, "La 5d": 26, "Ca 3d": 11, "Ru 4d": 7, "La 4f": 3, "the rest": 20}, "states_at_the_fermi_level_per_eV_per_atom_of_its_element": {"Ca 3d": 0.4, "La 5d": 0.97, "La 4f": 0.11, "Y 4d": 0.63, "Ru 4d": 0.25}}, "ground_state": {"method": "r²SCAN", "program": "our DFT code", "energy_above_hull_meV_per_atom": 75, "magnetic_order": "none"}, "notes_on_the_results": {"notes": ["Within 1.5 eV of the Fermi level the density of states, per eV and atom and averaged over about 0.1 eV, is highest (1.67) at +0.50 eV. Within 1.5 eV of the Fermi level it is lowest (0.61) at −0.55 eV."]}, "run_times": {"this_property": ["Our DFT code, r²SCAN single point with density of states, 2 runs (5 atoms, 7×7×7 k-mesh, 12×12×12 k-mesh for the density of states): 65 s each on 4 vCPUs (Intel Xeon).", "Of these, the runs added for the analysis of the shells (methods run: r²SCAN) used 4.3 vCPU-minutes.", "Of these, the runs added for the analysis of the Fermi level (methods run: r²SCAN) used 4.3 vCPU-minutes.", "A calculation may also rest on runs that weren't added for it."]}}